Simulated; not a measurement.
{"formula": "KNaCuSi4O10", "space_group": "P-1", "property": "lattice thermal conductivity", "of": {"temperature_K": 600}, "method": {"name": "the phonons' Boltzmann equation by relaxation times, with three-phonon and isotope scattering but none by spins, and wave-like tunnelling between branches, on forces from r²SCAN", "program": "The DFT code and phono3py 4.13, with our own scripts for the force constants", "known_error": "In our tests near 300 K, some in PBEsol, crystals that were too anharmonic for this method or had imaginary modes came out at 0.3 to 4 times the measured value."}, "notes": ["The forces are those of the ferromagnetic state that was calculated, at 0 K. Heat that the spins carry is left out, and so is their scattering of phonons. That scattering would lower the lattice's part, above all where the spins are disordered. In our test at 300 K, MnF₂, MnO and MnTe, and NiO and Fe₂O₃ with a U, came out at 0.7 to 1.4 times their measured conductivities, but Cr₂O₃ at 3.4 times.", "An element's sites are numbered in the order in which the structure lists them.", "Wavevectors q are in the reciprocal axes of the conventional cell.", "The remaining notes are on the crystal's structure and ground state.", "r²SCAN can choose the wrong magnetic order, or give one to a crystal that really has none."], "caution": "Some of these results are doubtful; see the notes after them.", "values": {"conductivity_W_per_m_K": null}, "structure": {"cell": {"a": 6.975, "b": 7.976, "c": 9.788, "alpha": 105.4, "beta": 99.36, "gamma": 114.07}, "sites": [["K", "2i", 0.1744, 0.2942, 0.4976], ["Na", "2i", 0.1653, 0.6255, 0.9084], ["Cu", "2i", 0.3307, 0.3665, 0.0866], ["Si", "2i", 0.0636, 0.8533, 0.223], ["Si", "2i", 0.3083, 0.6721, 0.357], ["Si", "2i", 0.3449, 0.1127, 0.7778], ["Si", "2i", 0.461, 0.7834, 0.7099], ["O", "2i", 0.055, 0.3044, 0.942], ["O", "2i", 0.0921, 0.066, 0.7057], ["O", "2i", 0.13, 0.7552, 0.3383], ["O", "2i", 0.2096, 0.453, 0.2428], ["O", "2i", 0.2819, 0.0526, 0.2433], ["O", "2i", 0.3253, 0.898, 0.7708], ["O", "2i", 0.3624, 0.6814, 0.528], ["O", "2i", 0.4216, 0.6079, 0.768], ["O", "2i", 0.462, 0.1688, 0.6533], ["O", "2i", 0.4646, 0.2828, 0.9374]], "relaxed_in": "r²SCAN", "starting_structure": "a measured one from the Crystallography Open Database"}, "ground_state": {"method": "r²SCAN", "program": "dft", "energy_above_hull_meV_per_atom": 1, "magnetic_order": "ferromagnetic", "kind_of_order_is_decided_in_this_method": false}, "notes_on_the_results": {"notes": ["The conductivity isn't settled, since the fitted force constants give imaginary phonons, among them one of 15i cm⁻¹ at q = (5/12, 1/4, −1/6) (in the Brillouin zone of P-1), with 67% of its kinetic energy on O (16% on O7 and 16% on O6) and 20% on Si, so the crystal may be unstable at 0 K in this method, though the error from the fit or the k-points can be as large in a soft mode.", "With the imaginary modes simply left out, phono3py gives 1.3 W/(m K) at 600 K, as a mean over directions, with principal values from 0.86 to 1.8. That is by relaxation times and tunnelling, and without four-phonon scattering. It may be far off, and counts as no value. In our test in DFT, five real crystals with modes of up to 110i cm⁻¹ came out at 0.3 to 1.9 times their measured conductivities.", "In its harmonic spectrum, by frozen waves, a mode at Γ or on the zone's boundary is too soft, beside the calculation's noise, to be sure of its frequency or that it's real.", "The remaining notes are on the crystal's structure and ground state.", "The magnetic order is undecided, since the lowest states are too close to rank with confidence.", "The gap depends on the order: in r²SCAN and on the same k-points, another state, with opposed spins and no net moment, has a gap that is 0.09 eV wider.", "Without a U, the gap in r²SCAN of a compound with moments on an open d shell can be several times too narrow."]}, "run_times": {"this_property": ["Drawing of randomly displaced supercells: 9 s on 4 vCPUs (AMD EPYC).", "r²SCAN single point, 146 runs (spin-polarised): from 8 s (102 atoms, 2 k-points) to 2.6 min (170 atoms, 4 k-points) on 16 vCPUs, summing to 84 min.", "PBEsol+U single point, 3 runs (34 atoms, spin-polarised): from 8 s (24 k-points) to 39 s (100 k-points) on 16 vCPUs (AMD EPYC), summing to 56 s.", "PBEsol+U search for the lowest filling of the orbitals (34 atoms, 8 k-points, spin-polarised, light settings): 3.4 min on 4 vCPUs (Intel Xeon).", "PBEsol+U relaxation (34 atoms, 24 k-points, spin-polarised, 7 steps): 49 s on 16 vCPUs (Intel Xeon).", "PBEsol+U single point with band energies, 3 runs (34 atoms, 100 k-points, spin-polarised): from 36 s (bands at 60 k-points) to 74 s (bands at 15 k-points) on 16 vCPUs, summing to 2.5 min.", "PBEsol+U DFPT permittivity and Born charges with their ground state (34 atoms, 48 k-points, further k-points of its own for the field's response, spin-polarised): 98 s on 16 vCPUs (AMD EPYC).", "phono3py, harmonic phonons, after a fit of force constants to given forces (34 atoms, 175 q-points): 25 min on 32 vCPUs (AMD EPYC).", "phono3py, phonon Boltzmann transport by relaxation times with three-phonon scattering, after a fit of force constants to given forces (34 atoms, 175 q-points): 45 min on 32 vCPUs (Intel Xeon).", "Together these used 62 vCPU-hours."]}}